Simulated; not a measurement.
{"formula": "K2CoPt2O6", "space_group": "C2/m", "property": "electric field gradients and quadrupole couplings", "method": {"name": "r²SCAN+U (U = 2.3 eV on Co)", "program": "dft", "known_error": "In our tests on 74 crystals, none a known magnet or with a U, 83 quadrupole couplings lay typically 10% from the measured ones, but small ones can be far off, and in four salts with nearly degenerate d orbitals Fe's Mössbauer splittings were mostly 1.6 to 3 times too large."}, "notes": ["The gradients are for atoms at rest. Vzz is the tensor's principal value of largest size. A coupling is the size of eQVzz/h, for the isotope's tabulated quadrupole moment Q (Stone, IAEA, INDC(NDS)-0833, 2021). A site's number counts its element's sites in the structure's order.", "Spin–orbit coupling is left out, which can move the gradients at and beside Pt. In our tests it moved some heavy elements' by next to nothing, and Bi's in Bi₂Se₃ by over half.", "The gradients are those of the magnetic state, whose order, uneven filling of the orbitals or slight distortion can give a site a gradient or an asymmetry that the structure's symmetry forbids. Where it makes a site's atoms differ, the largest is given. An NQR line leaves out the hyperfine field of that order, which would split it.", "The remaining notes are on the crystal's structure and ground state.", "In our tests on oxides, the gap in r²SCAN with a U missed measured ones by 0.5 eV on average, and was about as often too wide as too narrow.", "r²SCAN+U can choose the wrong magnetic order, or give one to a crystal that really has none."], "caution": "The crystal's structure or ground state is in some doubt; see the notes after the results.", "values": {"sites": {"K": {"Vzz_1e21_V_per_m2": -4.28, "asymmetry": 0.06, "isotope": "39K", "quadrupole_coupling_size_MHz": 6.25, "highest_NQR_line_MHz": 3.12}, "Co": {"Vzz_1e21_V_per_m2": 11.1, "asymmetry": 0.13, "Vzz_axis": "at 61° to its shortest bond (to O)", "isotope": "59Co", "quadrupole_coupling_size_MHz": 113, "highest_NQR_line_MHz": 24.1}, "Pt": {"Vzz_1e21_V_per_m2": null}, "O1": {"Vzz_1e21_V_per_m2": -11.0, "asymmetry": 0.58, "isotope": "17O", "quadrupole_coupling_size_MHz": 6.79, "highest_NQR_line_MHz": 1.92}, "O2": {"Vzz_1e21_V_per_m2": -11.2, "asymmetry": 0.59, "isotope": "17O", "quadrupole_coupling_size_MHz": 6.94, "highest_NQR_line_MHz": 1.96}}}, "structure": {"cell": {"a": 5.405, "b": 9.417, "c": 6.237, "beta": 106.33}, "sites": [["K", "4g", 0, 0.1645, 0], ["Co", "2c", 0, 0, 0.5], ["Pt", "4h", 0, 0.334, 0.5], ["O", "4i", 0.2889, 0, 0.3323], ["O", "8j", 0.2247, 0.1719, 0.6665]], "relaxed_in": "r²SCAN+U (U = 2.3 eV on Co)", "starting_structure": "a calculated one from the Alexandria database"}, "ground_state": {"method": "r²SCAN+U", "program": "dft", "energy_above_hull_meV_per_atom": 0, "magnetic_order": "ferromagnetic", "kind_of_order_is_decided_in_this_method": false}, "notes_on_the_results": {"notes": ["In 10²¹ V/m², Vzz comes out as +0.2 (asymmetry 0.64) at Pt. That isn't given as a value, since it's what is left of large parts that cancel, on which our codes have disagreed.", "By Löwdin's projections, Co's d orbitals hold 7.25 electrons, and dxy + dx²−y² − (dxz + dyz)/2 − dz² is +0.26, with z along the axis of Vzz. These counts move charge from anions to cations, so they compare only between sites with like neighbours, and to about 0.03 electron. A positive imbalance makes Vzz more positive, but uneven p orbitals, which aren't counted, often outweigh it.", "The remaining notes are on the crystal's structure and ground state.", "The magnetic order is undecided, since the lowest states are too close to rank with confidence.", "The electrons with a U may settle in several states, and this is the lowest that a search found in this cell."]}, "run_times": {"this_property": ["r²SCAN+U single point with electric field gradients (11 atoms, 240 k-points, spin-polarised): 17 s on 16 vCPUs (Intel Xeon).", "r²SCAN+U single point (11 atoms, 240 k-points, spin-polarised): 53 s on 16 vCPUs (Intel Xeon).", "Together these used 19 vCPU-minutes."]}}